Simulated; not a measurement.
{"formula": "MgZr3Rh2", "space_group": "P4mm", "property": "optical response and colour of a metal", "method": {"name": "r²SCAN", "program": "dft", "known_error": "In our tests on 21 metals, its reflectance near 633 nm missed the measured one by 4 percentage points in the median, but by 19 to 28 in copper, TiN and AuAl₂, and in an earlier test by 38 in VN."}, "notes": ["The spectrum is that of independent particles, without local fields or spin–orbit coupling. The free electrons' damping isn't calculated, but taken as 0.1 eV. The transitions between bands are smeared by 0.1 eV, and their lifetimes, which would smooth peaks and dips, are left out.", "A reflectance is a flat surface's at normal incidence, and the colour is that of its mirror reflection in daylight. They and ε are means over polarisations. The film is free-standing and has that mean ε, and the sunlight is AM1.5G. The sphere is far smaller than the wavelength, and a value for a range is a mean over photon energy.", "These are the figures of the magnetic order that is given, and can change much with that order. The plasma energy and colour can be far off if the moments are false.", "The lowest plasmon is taken as the first energy at which ε₁ rises through zero with an ε₂ under 2, or under 5 if that zero is sharp. The strongest peak of energy loss can lie far higher. Over 8 eV ε₁ often grazes zero, so the plasmon can be many eV wide, and another zero could have counted. Its energy hasn't been tested against measurement.", "The remaining notes are on the crystal's structure and ground state.", "r²SCAN can give a metal moments that are too large, or that the real one lacks, and can choose the wrong order."], "caution": "The crystal's structure or ground state is in some doubt; see the notes after the results.", "structure": {"cell": {"a": 3.272, "c": 10.574}, "sites": [["Mg", "1a", 0, 0, 0], ["Zr", "1a", 0, 0, 0.2897], ["Zr", "1b", 0.5, 0.5, 0.4849], ["Zr", "1b", 0.5, 0.5, 0.7955], ["Rh", "1a", 0, 0, 0.6417], ["Rh", "1b", 0.5, 0.5, 0.1475]], "relaxed_in": "r²SCAN", "starting_structure": "a calculated one from the Open Quantum Materials Database"}, "values": {"unscreened_plasma_energy_of_free_electrons_eV": 2.8, "least_unscreened_plasma_energy_over_polarisations_eV": 2.08, "polarisation_of_plasmon_and_onset": "across c", "lowest_plasmon_eV": 13.52, "interband_onset_eV": null, "reflectance_percent": {"450 nm": 54, "550 nm": 50, "633 nm": 53, "650 nm": 53}, "permittivity_at_633_nm": {"ε1": 1.7, "ε2": 21}, "interband_ε2": {"0.5 eV": 100, "0.75 eV": 63, "1 eV": 40, "1.25 eV": 27, "1.5 eV": 26, "2 eV": 21, "3 eV": 16, "5 eV": 10}, "colour_CIELAB": {"L*": 77, "a*": 2, "b*": -2, "C*": 3}, "sunlight_absorbed_by_an_opaque_piece_percent": 42, "daylight_through_a_10_nm_film_percent": 23, "width_of_hyperbolic_range_eV": 0.0, "absorption_of_a_small_sphere_in_water_um2_per_um3": {"400 to 700 nm": 13, "700 to 1350 nm": 5.3}, "mean_interband_ε2_from_800_to_2500_nm": 47}, "ground_state": {"method": "r²SCAN", "program": "dft", "energy_above_hull_meV_per_atom": 75, "magnetic_order": "ferromagnetic", "kind_of_order_is_decided_in_this_method": false}, "notes_on_the_results": {"notes": ["The free electrons' plasma energy is 2.80 eV (3.1 across c and 2.1 along c). The plasmon is given for light polarised across c, where the crystal conducts best. That polarisation's ε₁ first rises through zero at 1.43 eV, but with an ε₂ of 24 that is too damped to count as a plasmon. The lowest zero that is sharp, or has little loss, is the plasmon at 13.52 eV.", "For light polarised across c, the ε₂ of the transitions between bands is already over 1 at 0.3 eV, the lowest energy that is looked at, so no onset is given. A clear window, in which it stays under 1 just above the plasmon, is looked for only where the plasmon lies under 5 eV.", "The absorption of a small sphere of it in water has no strong, clear peak between 0.5 and 5 eV, but rises to 52 μm² per μm³ by 5 eV. The sphere's plasmon needs ε₁ near −3.5 and a small ε₂.", "From 3.98 eV to 4.46 eV, ε₁ is negative for one polarisation and positive for another, and that is the widest of several such stretches. But to count as hyperbolic it has to be larger in size than ε₂ in both, and no such range is 0.05 eV wide. Within that stretch it comes nearest at 4.28 eV, where ε is −2.8 + 12i across c and 2.0 + 12i along c.", "The remaining notes are on the crystal's structure and ground state.", "The magnetic order is undecided, since the lowest states are too close to rank with confidence."]}, "run_times": {"this_property": ["r²SCAN single point with independent-particle optics (6 atoms, 968 k-points, 484-point k-mesh for the optics, 101 bands, k·p interpolation between the k-points, spin-polarised): 2.5 min on 4 vCPUs (AMD EPYC)."]}}